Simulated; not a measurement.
{"formula": "C7H9N2NaO6", "space_group": "P-1", "property": "band gap", "method": {"name": "HSE06, without phonons or spin–orbit coupling, but for the values that name the coupling", "program": "dft", "known_error": "In our tests on 150 semiconductors to which it gave 1 to 4 eV, HSE06 missed the measured gap by 0.3 eV on average, and was up to about 1 eV too narrow in ionic ones."}, "notes": ["Coordinates of k are in the reciprocal axes of the conventional cell."], "structure": {"cell": {"a": 6.45, "b": 6.84, "c": 11.637, "alpha": 74.85, "beta": 85.62, "gamma": 66.86}, "sites": [["Na", "2i", 0.2262, 0.0805, 0.4406], ["C", "2i", 0.2091, 0.2002, 0.9507], ["C", "2i", 0.2291, 0.0363, 0.053], ["C", "2i", 0.2475, 0.1495, 0.8397], ["C", "2i", 0.2831, 0.8182, 0.0526], ["C", "2i", 0.3053, 0.9286, 0.8367], ["C", "2i", 0.3182, 0.7702, 0.9429], ["C", "2i", 0.3674, 0.8538, 0.7242], ["O", "2i", 0.1376, 0.2894, 0.1668], ["O", "2i", 0.163, 0.7546, 0.5199], ["O", "2i", 0.2118, 0.95, 0.2582], ["O", "2i", 0.2106, 0.4521, 0.3957], ["O", "2i", 0.3972, 0.6568, 0.7291], ["O", "2i", 0.3944, 0.985, 0.6314], ["N", "2i", 0.1903, 0.0962, 0.1665], ["N", "2i", 0.222, 0.3156, 0.7387], ["H", "2i", 0.0799, 0.535, 0.3407], ["H", "2i", 0.1628, 0.3678, 0.9557], ["H", "2i", 0.1914, 0.6388, 0.4785], ["H", "2i", 0.2659, 0.6922, 0.5892], ["H", "2i", 0.2468, 0.4468, 0.7506], ["H", "2i", 0.2988, 0.6935, 0.1345], ["H", "2i", 0.3004, 0.2579, 0.668], ["H", "2i", 0.3448, 0.435, 0.347], ["H", "2i", 0.3602, 0.6041, 0.9363]], "relaxed_in": "r²SCAN+rVV10", "starting_structure": "a measured one from the Crystallography Open Database"}, "values": {"band_gap_eV": 2.17, "gap_type": "direct", "valence_top_at": "zone-boundary point k = (0, 0.5, 0)", "conduction_bottom_at": "zone-boundary point k = (0, 0.5, 0)", "least_direct_gap_eV": 2.17, "band_gap_with_spin_orbit_eV": 2.17}, "ground_state": {"method": "r²SCAN+rVV10", "program": "dft", "energy_above_hull_meV_per_atom": 259, "band_gap_eV": 1.39, "magnetic_order": "none"}, "notes_on_the_results": {"notes": ["The conduction bands are as low at the zone-boundary point k = (0, 0.5, 0.5), to within 0.01 eV.", "Spin–orbit coupling doesn't change the gap in r²SCAN on this structure, and so is taken not to change HSE06's.", "The remaining notes are on the crystal's structure and ground state.", "Its volume ends 5% smaller than in the measured structure from which it began. The calculation leaves out thermal and zero-point expansion."]}, "run_times": {"this_property": ["HSE06 single point with band energies (50 atoms, 40 k-points, bands at 5 k-points): 43 s on 32 vCPUs (AMD EPYC).", "r²SCAN single point, 2 runs (50 atoms): 9 s (24 k-points) and 18 s (90 k-points) on 16 vCPUs (AMD EPYC).", "r²SCAN single point with band energies, 2 runs (50 atoms, 24 k-points): 14 s (bands at 45 k-points) and 33 s (bands at 114 k-points) on 16 vCPUs (AMD EPYC).", "r²SCAN+SOC single point with band energies (50 atoms, 24 k-points, with a search for the band edges over many further k-points): 32 s on 16 vCPUs (AMD EPYC).", "Together these used 51 vCPU-minutes.", "Of these, the runs added for a study of the band edges with spin–orbit coupling (methods run: r²SCAN, r²SCAN+SOC) used 28 vCPU-minutes.", "A calculation may also rest on runs that weren't added for it."]}}